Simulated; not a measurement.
{"formula": "AuCrSnSe3", "space_group": "Cmcm", "property": "plasma frequency and Fermi velocity", "method": {"name": "r²SCAN", "program": "The DFT code and BoltzTraP2 26.3.1", "known_error": "In our tests on 28 metals, its plasma frequencies missed the measured ones by 13% in the median and were mostly too high, most of all in the magnets Fe and FeSn, at 1.7 and 2.6 times the measured."}, "notes": ["BoltzTraP2 interpolated the bands from 344 irreducible k-points. The sums over the Fermi surface are at 300 K, without spin–orbit coupling. The plasma frequency is Drude's, unscreened. All electrons are taken to have one mean free path λ, which isn't calculated. Correlations that make electrons heavier are left out.", "These are the figures of the magnetic order that is given, and can change much with that order.", "The remaining notes are on the crystal's structure and ground state.", "Without a U, r²SCAN can turn an insulating sulfide or selenide with moments into a metal, as r²SCAN did GaV₄S₈ in our tests, though most such metals had no gap in HSE06 either.", "r²SCAN can give a metal moments that are too large, or that the real one lacks, and can choose the wrong order."], "caution": "Some of these results are doubtful; see the notes after them.", "values": {"plasma_frequency_eV": 1.38, "rms_fermi_velocity_1e5_m_per_s": 2.71, "resistivity_times_mean_free_path_1e-16_ohm_m2": 76.9, "lowest_plasma_frequency_eV": 0.87, "highest_plasma_frequency_eV": 2.0, "resistivity_times_mean_free_path_along_best_axis_1e-16_ohm_m2": 41.7, "resistivity_times_mean_free_path_along_worst_axis_1e-16_ohm_m2": 156, "spin_polarisation_of_current_percent": 82}, "structure": {"cell": {"a": 3.833, "b": 14.097, "c": 10.311}, "sites": [["Au", "4c", 0, 0.3368, 0.25], ["Cr", "4a", 0, 0, 0], ["Sn", "4c", 0, 0.6854, 0.25], ["Se", "4c", 0, 0.0432, 0.25], ["Se", "8f", 0, 0.3795, 0.0185]], "relaxed_in": "r²SCAN", "starting_structure": "a calculated one from the Open Quantum Materials Database"}, "ground_state": {"method": "r²SCAN", "program": "dft", "energy_above_hull_meV_per_atom": 43, "magnetic_order": "ferromagnetic"}, "notes_on_the_results": {"notes": ["The plasma frequency is 2.00 eV along c, 0.97 along a and 0.87 along b, with a root mean square of 1.38.", "The resistivity times λ is 41.7 × 10⁻¹⁶ Ω m² along c, 116 along a and 156 along b, with a harmonic mean of 76.9.", "The mean plasma frequency is 1.32 eV for the majority spin and 0.41 eV for the minority spin, which add in squares. In these sums the two spins have 0.20 and 0.03 states per eV and atom, with root-mean-square velocities of 2.78 and 2.21 × 10⁵ m/s. With one relaxation time, the current's spin polarisation is 82%, in favour of the majority spin.", "In this method it has few carriers, whose number rests on a slight overlap of the bands, so these figures are only rough."]}, "run_times": {"this_property": ["r²SCAN single point with band energies, 5 runs (12 atoms, 432 k-points, spin-polarised): from 34 s (bands at 66 k-points) to 66 s (bands at 320 k-points) on 16 vCPUs (AMD EPYC), summing to 4.3 min.", "BoltzTraP2, band interpolation and Boltzmann transport, 3 runs (12 atoms, 6 bands): from 2 s (66 irreducible k-points) to 3 s (144 irreducible k-points) on 4 vCPUs (AMD EPYC), summing to 7 s.", "Together these used 69 vCPU-minutes."]}}